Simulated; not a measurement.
{"formula": "SrCu3Ge", "space_group": "P4/nmm", "property": "optical response and colour of a metal", "method": {"name": "r²SCAN", "program": "dft", "known_error": "In our tests on 21 metals, its reflectance near 633 nm missed the measured one by 4 percentage points in the median, but by 19 to 28 in copper, TiN and AuAl₂, and in an earlier test by 38 in VN."}, "notes": ["The spectrum is that of independent particles, without local fields or spin–orbit coupling. The free electrons' damping isn't calculated, but taken as 0.1 eV. The transitions between bands are smeared by 0.1 eV, and their lifetimes, which would smooth peaks and dips, are left out.", "A reflectance is a flat surface's at normal incidence, and the colour is that of its mirror reflection in daylight. They and ε are means over polarisations. The film is free-standing and has that mean ε, and the sunlight is AM1.5G. The sphere is far smaller than the wavelength, and a value for a range is a mean over photon energy.", "r²SCAN puts the filled d bands of Cu too high, so any transitions from them begin too low, in a true metal by some tenths of an eV.", "The lowest plasmon is taken as the first energy at which ε₁ rises through zero with an ε₂ under 2, or under 5 if that zero is sharp. The strongest peak of energy loss can lie far higher. Over 8 eV ε₁ often grazes zero, so the plasmon can be many eV wide, and another zero could have counted. Its energy hasn't been tested against measurement."], "structure": {"origin_choice": 2, "cell": {"a": 5.938, "c": 5.12}, "sites": [["Sr", "2a", 0.75, 0.25, 0], ["Cu", "2c", 0.25, 0.25, 0.2306], ["Cu", "4e", 0, 0, 0.5], ["Ge", "2c", 0.25, 0.25, 0.742]], "relaxed_in": "r²SCAN", "starting_structure": "a guess, made by putting other elements into another crystal's structure, and relaxing or resizing it with learned potentials"}, "values": {"unscreened_plasma_energy_of_free_electrons_eV": 5.07, "least_unscreened_plasma_energy_over_polarisations_eV": 4.5, "polarisation_of_plasmon_and_onset": "along c", "lowest_plasmon_eV": 12.77, "interband_onset_eV": null, "reflectance_percent": {"450 nm": 53, "550 nm": 62, "633 nm": 64, "650 nm": 63}, "permittivity_at_633_nm": {"ε1": -9.0, "ε2": 18}, "interband_ε2": {"0.5 eV": 19, "0.75 eV": 13, "1 eV": 21, "1.25 eV": 25, "1.5 eV": 20, "2 eV": 16, "3 eV": 7.5, "5 eV": 5.2}, "plasmonic_quality_−ε1/ε2_at_633_nm": 0.51, "colour_CIELAB": {"L*": 83, "a*": -3, "b*": 8, "C*": 8}, "sunlight_absorbed_by_an_opaque_piece_percent": 38, "daylight_through_a_10_nm_film_percent": 30, "width_of_hyperbolic_range_eV": 0.0, "absorption_of_a_small_sphere_in_water_um2_per_um3": {"400 to 700 nm": 25, "700 to 1350 nm": 5.9}, "mean_interband_ε2_from_800_to_2500_nm": 20}, "ground_state": {"method": "r²SCAN", "program": "dft", "energy_above_hull_meV_per_atom": 94, "magnetic_order": "none"}, "notes_on_the_results": {"notes": ["The free electrons' plasma energy is 5.07 eV (4.5 across c and 6.1 along c). The plasmon is given for light polarised along c, where the crystal conducts best. With the transitions between bands, the lowest plasmon lies at 12.77 eV, where that polarisation's ε₁ rises through zero and ε₂, with the free electrons' part, is 0.92.", "Up to 8 eV, the mean ε₂ of the transitions between bands has a local peak of 25 at 1.2 eV. For light polarised along c, the ε₂ of the transitions between bands is already over 1 at 0.3 eV, the lowest energy that is looked at, so no onset is given. A clear window, in which it stays under 1 just above the plasmon, is looked for only where the plasmon lies under 5 eV.", "At 633 nm, by axis, ε is −6.1 + 19i across c and −15 + 16i along c. Depending on the polarisation, it reflects 60% across c and 72% along c, a contrast of 12 points.", "The absorption of a small sphere of it in water has no strong, clear peak between 0.5 and 5 eV, but rises to 79 μm² per μm³ by 5 eV. The sphere's plasmon needs ε₁ near −3.5 and a small ε₂.", "From 4.23 eV to 4.61 eV, ε₁ is negative for one polarisation and positive for another, and that is the widest of several such stretches. But to count as hyperbolic it has to be larger in size than ε₂ in both, and no such range is 0.05 eV wide. Within that stretch it comes nearest at 4.48 eV, where ε is 0.38 + 5.4i across c and −0.72 + 5.2i along c."]}, "run_times": {"this_property": ["r²SCAN single point with independent-particle optics (10 atoms, 320 k-points, 80-point k-mesh for the optics, 147 bands, k·p interpolation between the k-points): 74 s on 4 vCPUs (Intel Xeon)."]}}